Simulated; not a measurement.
{"formula": "BaPt2P3", "space_group": "P2_1/c", "property": "point defect", "of": {"defect": "interstitial H"}, "method": {"name": "r²SCAN supercell at one k-point, searched from several starting structures in PBEsol, corrected for its size, and set against HSE06's band edges", "program": "VASP 6.6.1, with our DFT code for the band edges and the permittivity, and pydefect 0.10.1 for the correction", "known_error": "Hydrogen's levels were 0.07 eV from measured ones on average in eight semiconductors; formation energies were 0.5 eV off for Schottky and Frenkel pairs, nearly all in halides, and a like calculation of neutral oxygen vacancies was 0.8 eV off."}, "notes": ["Charges from +1 to −1 were calculated, in a supercell of 48 atoms whose images lie 10.2 Å apart. There, at one mean-value k-point, away from Γ, VASP relaxed twelve defect structures with PBEsol, and then, with r²SCAN, the best at each charge that the defect held. A relaxation stops, often at its first step in the second functional, once it is predicted to gain under 4 meV more in the first or 8 meV in the second, and that gain is counted. One that runs out of steps may have up to 50 meV left. The size correction (after Kumagai and Oba) uses a static permittivity of 20 to 36 by axis.", "This method can miss carriers that trap themselves on low-spin Co in its oxides, so it may miss one on Pt here, and a shallow level may in truth be deep.", "H₂ is taken as no richer than at 1000 K and 1 bar, and all else is at 0 K.", "Only its likeliest places were calculated, so a lower one may have been missed. Only the nearest neighbours are listed, so longer bonds may be left out."], "caution": "The crystal's structure or ground state is in some doubt; see the notes after the results.", "values": {"host_band_gap_eV": 0.47, "stable_charges": [1, 0], "transition_levels": [{"charges": "+1/0", "above_valence_band_eV": 0.46, "below_conduction_band_eV": 0.01, "kind": "shallow donor"}], "formation_energy_with_fermi_level_at_valence_band_top_eV": {"+1": 0.52, "0": 0.98, "-1": 1.78}, "formation_energy_with_fermi_level_in_mid_gap_eV": 0.76, "growth_for_these_energies": {"favours_the_defect": "most", "chemical_potentials_from_elements_at_0_K_eV": {"H": -0.71}, "in_equilibrium_with": ["H₂ gas at 1000 K and 1 bar"]}}, "structure": {"cell": {"a": 8.365, "b": 5.802, "c": 11.7, "beta": 106.78}, "sites": [["Ba", "4e", 0.2403, 0.0861, 0.3521], ["Pt", "2a", 0, 0, 0], ["Pt", "2b", 0.5, 0, 0], ["Pt", "4e", 0.3384, 0.5161, 0.1613], ["P", "4e", 0.0693, 0.1207, 0.5699], ["P", "4e", 0.2757, 0.6158, 0.5829], ["P", "4e", 0.4551, 0.1522, 0.1746]], "relaxed_in": "r²SCAN", "starting_structure": "a calculated one from the Materials Project"}, "ground_state": {"method": "r²SCAN", "program": "our DFT code", "energy_above_hull_meV_per_atom": 0, "magnetic_order": "none"}, "notes_on_the_results": {"notes": ["Aligned by the mean electrostatic potential, HSE06's valence-band top lies 0.26 eV below r²SCAN's, and its conduction-band bottom 0.04 eV above r²SCAN's, whose gap is 0.17 eV with the supercell's settings. These values leave out spin–orbit coupling, which hardly changes the ground state's gap. Unless it is said below, a deep level stays put while those edges move, so its depth changes by that edge's shift.", "The level (+1/0) is shallow: no deeper state of its electron was found by a search that began in PBEsol, and a hydrogen-like model with a calculated band mass of 0.59 free-electron masses binds it by roughly 0.01 eV. No negative state was found to be stable in the gap (though the crossing (+1/−1) lies only 0.16 eV inside the conduction band).", "At a charge of +1, it has 1 P at 1.43 Å.", "At a charge of −1 it or the atoms near it can rearrange, but the best such structure that was found misses being stable by 0.33 eV where it comes nearest: it has 1 Pt at 1.70 Å.", "The remaining notes are on the crystal's structure and ground state.", "In r²SCAN, a gap as narrow as this crystal's is often half the real one, or less."]}, "run_times": {"this_property": ["Our DFT code, r²SCAN single point (24 atoms, 18 k-points): 16 s on 4 vCPUs (AMD EPYC).", "Our DFT code, HSE06 single point with band energies, 3 runs (24 atoms, 36 k-points): from 7.2 min (bands at 6 k-points) to 9.8 min (bands at 14 k-points) on 32 vCPUs (AMD EPYC), summing to 27 min.", "Our DFT code, r²SCAN single point with band energies (24 atoms, 36 k-points, bands at 4 k-points): 9 s on 16 vCPUs (AMD EPYC).", "Our DFT code, r²SCAN DFPT Γ-point phonons, permittivity and Born charges with their ground state (24 atoms, 80 k-points, further k-points of its own for the field's response): 12 min on 16 vCPUs (AMD EPYC).", "pydefect, finite-size charge corrections, 12 runs: 2 to 3 s each on 4 vCPUs (AMD EPYC), summing to 27 s.", "Its runs, timed or not, include those on the perfect crystal, and any on an element, but not those behind its hull of competing phases."]}}